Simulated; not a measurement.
{"formula": "Ca3PbBr6Cl2", "space_group": "C2/m", "property": "refractive index and optical absorption", "method": {"name": "r²SCAN+rVV10 by independent particles, moved to HSE06's gap, without excitons, local fields, phonons or spin–orbit coupling", "program": "dft", "known_error": "In our tests on 54 crystals with direct gaps over 1.2 eV, it missed the refractive index measured below the gap by 3% on average, while Abbe numbers were about a quarter too high, and absorption near the edge was often only half the measured."}, "notes": ["If p, d or f levels of Pb form a band edge, spin–orbit coupling mixes them, which can brighten a weak or forbidden transition, though not one that parity forbids, and can shrink the spread between polarisations.", "The onsets share the error of HSE06's gap. In our tests on ten halides of Tl or Pb, HSE06 without spin–orbit coupling missed the measured gap by 0.3 eV on average, either way.", "In our tests on five halides of Tl or Pb, HSE06's gap with the coupling was 0.4 to 1.0 eV narrower than the measured one.", "Coordinates of k are in the reciprocal axes of the conventional cell.", "The remaining notes are on the crystal's structure and ground state.", "Without spin–orbit coupling, the gap in r²SCAN+rVV10 of a halide of Tl or Pb is typically about 10% too narrow.", "With spin–orbit coupling a gap in r²SCAN+rVV10 is usually too narrow, so it needn't be nearer the real one than the gap without."], "caution": "Some of these results are doubtful; see the notes after them.", "values": {"refractive_index_at_long_wavelengths": 1.88, "electronic_permittivity": 3.54, "refractive_index_at_589_nm": 1.93, "refractive_index_at_589_nm_by_polarisation": {"at 24° from c": 1.9, "at 20° from a": 1.95, "along b": 1.95}, "birefringence_at_long_wavelengths": 0.04, "birefringence_at_589_nm": 0.044, "abbe_number": 24, "onset_of_direct_absorption_at_1_per_μm_eV": 4.7, "onset_above_band_gap_eV": 0.12, "onset_of_direct_absorption_at_10_per_μm_eV": 5.02, "direct_absorption_at_589_nm_per_μm": 0, "efficiency_of_an_ideal_solar_cell_0.5_μm_thick_by_direct_absorption_percent": 0.0}, "structure": {"cell": {"a": 14.405, "b": 8.402, "c": 6.266, "beta": 94.19}, "sites": [["Ca", "2a", 0, 0, 0], ["Ca", "4f", 0.25, 0.25, 0.5], ["Pb", "2d", 0, 0.5, 0.5], ["Br", "4i", 0.3337, 0, 0.7578], ["Br", "8j", 0.0946, 0.2426, 0.7676], ["Cl", "4i", 0.1638, 0, 0.2704]], "relaxed_in": "r²SCAN+rVV10", "starting_structure": "a calculated one from the Alexandria database"}, "ground_state": {"method": "r²SCAN+rVV10", "program": "dft", "energy_above_hull_meV_per_atom": 36, "magnetic_order": "none"}, "notes_on_the_results": {"notes": ["Every transition is moved up by 0.51 eV, which makes the least direct gap 4.62 eV, as in HSE06. The band gap in HSE06 is 4.58 eV, and without phonons nothing is absorbed between the two.", "The transition across r²SCAN+rVV10's least direct gap, at the zone-boundary point k = (1, 0, −0.5), is weak: its Kane energy 2|p|²/m is 0.96 eV, as a mean over polarisations. The first transition at that point whose mean Kane energy is 1 eV or more lies 0.78 eV higher.", "Some polarisation reaches 1 per μm at 4.63 eV, and at 5.01 eV all of them do, a spread of 0.38 eV. The first polarisation lies at 34° from a and the last at 24° from c, 84° apart.", "Up to 12 eV, the mean ε₂, smoothed by 0.1 eV, has peaks of 5.8 at 6.3 eV and 3.9 at 9.1 eV.", "Spin–orbit coupling, which is left out, narrows the least direct gap by 0.62 eV, and may move the onsets by as much."]}, "run_times": {"this_property": ["HSE06 single point with band energies (12 atoms, 18 k-points, bands at 5 k-points): 39 s on 16 vCPUs (Intel Xeon).", "r²SCAN+rVV10 single point with independent-particle optics (12 atoms, 48 k-points, 12-point k-mesh for the optics, 131 bands, k·p interpolation between the k-points): 73 s on 4 vCPUs (Intel Xeon).", "r²SCAN+rVV10 single point with independent-particle optics (12 atoms, 48 k-points, 1 k-point for the optics, 47 empty bands): 42 s on 4 vCPUs (Intel Xeon).", "Together these used 18 vCPU-minutes."]}}